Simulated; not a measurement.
{"material": "P4₂/n Nb₃Si(100) on I4/m Nb₅Se₄(100)", "family": "joints between two conductors", "design": {"substrate": "Nb5Se4", "film": "Nb3Si", "fit": 1}, "method": "One abrupt interface between two stoichiometric slabs in vacuum, at 0 K, with the film strained to the substrate. Indices are on the axes of each space group's standard setting. Each crystal was relaxed beforehand in r²SCAN+rVV10 in VASP. The learned potential PET-MAD ranked its faces and endings, and with D3 chose the arrangement, and but for magnetic metals and some other magnets set the film's thinning and inner displacements and each slab's far face, which DFT holds as they are. r²SCAN+rVV10 in our DFT code (PAW, 480 eV, dipole correction) relaxed up to 6 Å on each side of the interface, and the same atoms of each slab alone, for up to three pairs of endings. The values are those of the pair with the highest work of separation less the cost of its two cuts, which is the potential's less what the bare slabs gain in DFT.", "check_against_measurements": {"summary": "The works were compared with published values for 30 pairs. The 6 pairs of solid elements, whose values rest on estimated surface energies, were 0.27 J/m² off (root mean square), but the 24 of a metal on a carbide, nitride or boride, mostly measured as liquid drops and then raised by 28% (the median by which the solid metals' calculated surface energies exceed their liquids' measured surface tensions), were 1.3 J/m² too high on average, and their differences hardly beat predicting none (1.15 against 1.26 J/m²). The work functions of 41 faces, nearly all of elements, were 0.31 eV off, and 0.11 eV too low on average. Works between other compounds, and the distance, are unchecked. About a fifth of the library was added after this comparison: most of its magnets, ordered alloys and semimetals, every crystal of over 24 atoms, and those with Pr, Nd or a noble gas.", "properties": {"work of separation": {"bar": "missed, with an error in a change of 1.18 J/m², against a bar of 0.45 and 1.44 for predicting no change", "least_change_taken_as_resolved": "1.45 J/m²"}, "contact potential": {"bar": "missed, with an error in a change of 0.41 eV, against a bar of 0.30 and 0.82 for predicting no change", "least_change_taken_as_resolved": "0.45 eV"}}}, "warnings": ["Only those faces of Nb₃Si that have small cells were tried, so it may have one of lower energy.", "Nothing tests how far the two crystals would react in time, or whether this interface could be grown. Other faces, endings or oxygen contents can give very different values."], "caution": "Some of these results are doubtful; see the notes after them.", "substrate": {"formula": "Nb5Se4", "space_group": "I4/m", "lattice_lengths_A": [9.904, 9.904, 3.444], "face": "(100)", "cells_in_the_ending": 1, "outer_planes_before_relaxing": "Se, Nb at 0.9 Å, Nb at 1.5 Å, Se at 2.2 Å", "on_the_relaxed_bare_face": "each element's outermost atom lies at a depth of 0.0 Å for Se and 1.4 Å for Nb", "bare_work_function_eV": 4.06}, "film": {"formula": "Nb3Si", "space_group": "P4_2/n", "lattice_lengths_A": [10.206, 10.206, 5.192], "face": "(100)", "cells_in_the_ending": 1, "outer_planes_before_relaxing": "NbSi, Nb at 0.6 Å, Nb₂ at 1.2 Å, NbSi at 1.9 Å (the cut goes through a plane of Nb₂Si, and leaves it partly filled, with NbSi)", "on_the_relaxed_bare_face": "each element's outermost atom lies at a depth of 0.0 Å for Si and 0.5 Å for Nb", "note": "The lattice lengths are the unstrained crystal's, and the bare levels the strained film's.", "bare_work_function_eV": 4.34}, "fit": "2 cells of Nb₃Si(100) on 3 of Nb₅Se₄(100), with [010] along [010], in 102.3 Å² and 177 atoms; the film is strained by −0.5% and −3.0% in the plane and +2.1% along its normal", "values": {"work_of_separation_J_per_m2": 2.15, "shortest_distance_across_A": 2.51, "contact_potential_eV": 0.28}, "standard_errors": {}, "definitions": {"work_of_separation_J_per_m2": "The energy to part the interface into two relaxed slabs, with the film still strained.", "shortest_distance_across_A": "The shortest distance between an atom of the substrate and one of the film.", "contact_potential_eV": "The film's work function less the substrate's, on the bare faces that join."}, "search": ["the learned potential PET-MAD, with D3's dispersion, relaxed 48 placings of 3 pairs of endings, and has a work of separation of 2.52 J/m² for this one", "Nb₅Se₄ ends, before relaxing and in one cell of its face, in Se, Nb at 0.9 Å, Nb at 1.5 Å, Se at 2.2 Å", "Nb₃Si ends, before relaxing and in one cell of its face, in NbSi, Nb at 0.6 Å, Nb₂ at 1.2 Å, NbSi at 1.9 Å (the cut goes through a plane of Nb₂Si, and leaves it partly filled, with NbSi)"], "other_endings": ["in the same DFT with Nb₃Si ending in Nb₂, NbSi at 0.8 Å, NbSi at 1.2 Å, Nb₂ at 1.9 Å, which ranks 0.32 J/m² behind: contact potential −0.35 eV and work of separation 1.75 J/m², with a bare work function of 3.71 eV for Nb₃Si and Nb–Se nearest across (its joined cell's furthest atom, of Se, moved 1.61 Å; less sure, for a rearranged joined cell and the start of a reaction or of mixing)", "in the same DFT with Nb₃Si ending in Nb, Nb₂Si at 0.6 Å, Nb₂Si at 1.5 Å, Nb at 2.1 Å, which ranks 0.34 J/m² behind: contact potential −0.30 eV and work of separation 1.75 J/m², with a bare work function of 3.76 eV for Nb₃Si and Si–Nb nearest across (its joined cell's furthest atom, of Se, moved 1.97 Å; less sure, for a rearranged joined cell)"], "bonding": "shortest distance across 2.51 Å (Nb–Se, the film's atom first); contacts within 1.17 times their covalent radii and 0.7 Å of both atoms' shortest: Nb–Se 11.7 per nm² at 2.51–3.22 Å, Si–Nb 5.9 per nm² at 2.62–3.03 Å, Nb–Nb 14.7 per nm² at 2.62–3.33 Å, Si–Se 1.0 per nm² at 2.67 Å", "structure": {"cell_A": [[0.0, 9.904, 0.0], [-10.333, 0.0, 0.0], [0.0, 0.0, 44.8]], "symbols": "Se Nb Nb Se Nb Se Nb Nb Se Se Nb Nb Se Nb Se Nb Nb Se Se Nb Nb Se Nb Se Nb Nb Se Se Nb Nb Se Nb Se Nb Nb Se Se Nb Nb Se Nb Se Nb Nb Se Se Nb Nb Se Nb Se Nb Nb Se Se Nb Nb Se Nb Se Nb Nb Se Se Nb Nb Se Nb Se Nb Nb Se Se Nb Nb Se Nb Se Nb Nb Se Nb Nb Si Nb Nb Nb Nb Si Nb Nb Si Nb Nb Nb Nb Si Nb Nb Si Nb Nb Nb Nb Si Nb Nb Si Nb Nb Nb Nb Si Nb Nb Si Nb Nb Nb Nb Si Nb Nb Si Nb Nb Nb Nb Si Nb Nb Si Nb Nb Nb Nb Si Nb Nb Si Nb Nb Nb Nb Si Nb Nb Si Nb Nb Nb Nb Si Nb Nb Si Nb Nb Nb Nb Si Nb Nb Si Nb Nb Nb Nb Si Nb Nb Si Nb Nb Nb Nb Si", "substrate_atoms": 81, "positions_from_the_learned_potential_A": [[-3.44, 0.7, 6.85], [-5.16, 9.03, 8.24], [-5.16, 1.6, 8.73], [-6.89, 7.3, 9.48], [-6.88, 9.89, 10.27], [-3.44, 2.72, 10.53], [-5.16, 7.97, 11.43], [-5.16, 1.34, 12.03], [-5.17, 5.5, 12.25], [-6.89, 9.38, 12.97], [-6.89, 3.68, 13.07], [-6.89, 6.89, 13.78], [-5.17, 2.16, 14.46], [-5.17, 4.95, 15.04], [-5.17, 7.74, 15.61], [-6.89, 3.02, 16.29], [-6.92, 6.22, 16.98], [-3.41, 0.51, 17.14], [-5.18, 4.41, 17.82], [-5.19, 8.65, 18.06], [-5.21, 1.86, 18.63], [-6.9, 7.14, 19.43], [-6.87, 0.02, 19.95], [-3.48, 2.73, 20.3], [-5.2, 5.94, 22.22], [-5.21, 0.9, 22.4], [-6.61, 8.56, 22.17], [-10.33, 0.7, 6.85], [-1.72, 9.03, 8.24], [-1.72, 1.6, 8.73], [-3.44, 7.3, 9.48], [-3.44, 9.89, 10.27], [-10.33, 2.72, 10.53], [-1.72, 7.97, 11.43], [-1.72, 1.34, 12.03], [-1.72, 5.5, 12.25], [-3.44, 9.38, 12.97], [-3.44, 3.68, 13.07], [-3.44, 6.89, 13.78], [-1.72, 2.16, 14.46], [-1.72, 4.95, 15.04], [-1.72, 7.74, 15.61], [-3.44, 3.02, 16.29], [-3.43, 6.21, 16.95], [-10.3, 0.58, 17.23], [-1.73, 4.41, 17.79], [-1.63, 8.63, 18.1], [-1.73, 1.95, 18.66], [-3.44, 7.14, 19.39], [-3.49, 0.01, 19.91], [-0.12, 2.86, 20.69], [-1.49, 8.09, 21.14], [-2.07, 1.43, 22.07], [-3.77, 8.54, 22.11], [-6.88, 0.7, 6.85], [-8.61, 9.03, 8.24], [-8.61, 1.6, 8.73], [-10.33, 7.3, 9.48], [-10.33, 9.89, 10.27], [-6.89, 2.72, 10.53], [-8.61, 7.97, 11.43], [-8.61, 1.34, 12.03], [-8.61, 5.5, 12.25], [-10.33, 9.38, 12.97], [-10.33, 3.68, 13.07], [-10.33, 6.89, 13.78], [-8.61, 2.16, 14.46], [-8.61, 4.95, 15.04], [-8.61, 7.74, 15.61], [-10.33, 3.02, 16.29], [-10.32, 6.2, 16.96], [-6.97, 0.52, 17.17], [-8.59, 4.39, 17.83], [-8.7, 8.62, 18.11], [-8.56, 1.98, 18.79], [-0.01, 6.85, 19.46], [-0.02, 0.21, 20.01], [-6.7, 2.74, 20.64], [-8.9, 8.14, 21.15], [-8.43, 1.44, 22.08], [-0.05, 9.68, 22.78], [-2.62, 5.54, 37.95], [-0.01, 7.01, 37.45], [-3.69, 3.12, 37.63], [-2.6, 0.6, 37.14], [-1.14, 3.28, 36.92], [-2.65, 7.67, 36.33], [-10.32, 9.59, 36.29], [-1.24, 5.56, 35.71], [-3.82, 4.95, 35.61], [-3.83, 2.1, 35.19], [-1.3, 1.52, 35.06], [-0.04, 7.56, 34.46], [-2.6, 9.32, 34.36], [-1.08, 3.75, 33.88], [-2.53, 6.38, 33.43], [-3.63, 3.82, 33.23], [-10.29, 0.52, 33.12], [-2.4, 1.64, 32.39], [-3.88, 8.27, 32.31], [-4.98, 5.67, 32.12], [-1.28, 8.32, 31.69], [-4.89, 2.73, 31.16], [-2.32, 4.52, 31.07], [-1.04, 0.64, 30.46], [-3.66, 0.05, 30.29], [-3.67, 7.07, 30.03], [-1.05, 6.48, 29.87], [-2.31, 2.6, 29.26], [-4.89, 4.38, 29.16], [-1.28, 8.7, 28.63], [-4.98, 1.45, 28.21], [-3.89, 8.75, 28.02], [-2.42, 5.47, 27.95], [-10.3, 6.6, 27.2], [-3.65, 3.31, 27.06], [-2.54, 0.74, 26.93], [-1.06, 3.39, 26.51], [-2.62, 7.67, 25.99], [-0.06, 9.49, 25.89], [-1.31, 5.56, 25.28], [-3.88, 4.98, 25.05], [-3.85, 2.12, 24.7], [-1.28, 1.64, 24.7], [-0.01, 7.35, 23.99], [-2.47, 9.37, 24.08], [-1.05, 3.84, 23.36], [-2.59, 6.34, 23.1], [-3.65, 3.84, 22.67], [-7.79, 5.54, 37.95], [-5.17, 7.01, 37.45], [-8.86, 3.12, 37.63], [-7.77, 0.6, 37.14], [-6.31, 3.28, 36.92], [-7.81, 7.67, 36.33], [-5.15, 9.59, 36.29], [-6.41, 5.56, 35.71], [-8.98, 4.95, 35.61], [-9.0, 2.1, 35.19], [-6.47, 1.52, 35.06], [-5.2, 7.56, 34.46], [-7.77, 9.32, 34.36], [-6.25, 3.75, 33.88], [-7.69, 6.38, 33.43], [-8.8, 3.82, 33.23], [-5.12, 0.52, 33.12], [-7.57, 1.64, 32.39], [-9.05, 8.27, 32.31], [-10.15, 5.67, 32.12], [-6.45, 8.32, 31.69], [-10.06, 2.73, 31.16], [-7.48, 4.52, 31.07], [-6.21, 0.64, 30.46], [-8.83, 0.05, 30.29], [-8.83, 7.07, 30.03], [-6.21, 6.48, 29.87], [-7.48, 2.6, 29.26], [-10.06, 4.38, 29.16], [-6.45, 8.7, 28.63], [-10.15, 1.43, 28.21], [-9.05, 8.76, 28.02], [-7.54, 5.45, 27.95], [-5.12, 6.58, 27.15], [-8.77, 3.28, 27.15], [-7.7, 0.74, 26.92], [-6.24, 3.33, 26.39], [-7.78, 7.65, 26.0], [-5.21, 9.58, 25.9], [-6.43, 5.58, 25.13], [-8.99, 4.97, 25.25], [-9.05, 2.18, 24.84], [-6.52, 1.5, 24.55], [-5.18, 7.68, 24.2], [-8.02, 9.37, 24.09], [-6.31, 3.65, 23.25], [-7.82, 6.39, 23.09], [-8.83, 3.99, 22.87]], "relaxed_positions_A": [[-3.44, 0.7, 6.85], [-5.16, 9.03, 8.24], [-5.16, 1.6, 8.73], [-6.89, 7.3, 9.48], [-6.88, 9.89, 10.27], [-3.44, 2.72, 10.53], [-5.16, 7.97, 11.43], [-5.16, 1.34, 12.03], [-5.17, 5.5, 12.25], [-6.89, 9.38, 12.97], [-6.89, 3.68, 13.07], [-6.89, 6.89, 13.78], [-5.17, 2.16, 14.46], [-5.17, 4.95, 15.04], [-5.17, 7.74, 15.61], [-6.89, 3.02, 16.29], [-6.92, 6.24, 16.97], [-3.43, 0.54, 17.17], [-5.18, 4.4, 17.81], [-5.17, 8.6, 18.06], [-5.23, 1.9, 18.68], [-6.9, 7.12, 19.43], [-6.87, -0.0, 20.0], [-3.45, 2.72, 20.34], [-5.24, 5.94, 22.38], [-5.29, 0.85, 22.43], [-6.62, 8.46, 22.21], [-10.33, 0.7, 6.85], [-1.72, 9.03, 8.24], [-1.72, 1.6, 8.73], [-3.44, 7.3, 9.48], [-3.44, 9.89, 10.27], [-10.33, 2.72, 10.53], [-1.72, 7.97, 11.43], [-1.72, 1.34, 12.03], [-1.72, 5.5, 12.25], [-3.44, 9.38, 12.97], [-3.44, 3.68, 13.07], [-3.44, 6.89, 13.78], [-1.72, 2.16, 14.46], [-1.72, 4.95, 15.04], [-1.72, 7.74, 15.61], [-3.44, 3.02, 16.29], [-3.43, 6.24, 16.97], [-10.28, 0.58, 17.23], [-1.73, 4.4, 17.8], [-1.69, 8.62, 18.09], [-1.73, 1.94, 18.63], [-3.45, 7.12, 19.42], [-3.47, 0.0, 19.93], [-0.11, 2.82, 20.73], [-1.48, 8.05, 21.2], [-2.07, 1.42, 22.13], [-3.75, 8.56, 22.16], [-6.88, 0.7, 6.85], [-8.61, 9.03, 8.24], [-8.61, 1.6, 8.73], [-10.33, 7.3, 9.48], [-10.33, 9.89, 10.27], [-6.89, 2.72, 10.53], [-8.61, 7.97, 11.43], [-8.61, 1.34, 12.03], [-8.61, 5.5, 12.25], [-10.33, 9.38, 12.97], [-10.33, 3.68, 13.07], [-10.33, 6.89, 13.78], [-8.61, 2.16, 14.46], [-8.61, 4.95, 15.04], [-8.61, 7.74, 15.61], [-10.33, 3.02, 16.29], [-10.32, 6.2, 16.96], [-6.94, 0.54, 17.19], [-8.59, 4.38, 17.85], [-8.65, 8.62, 18.09], [-8.54, 1.94, 18.8], [-0.02, 6.94, 19.41], [-0.04, 0.14, 19.99], [-6.67, 2.71, 20.7], [-8.91, 8.12, 21.18], [-8.48, 1.41, 22.05], [-0.05, 9.66, 22.81], [-2.6, 5.54, 38.06], [0.02, 7.01, 37.56], [-3.67, 3.11, 37.74], [-2.58, 0.6, 37.26], [-1.12, 3.28, 37.04], [-2.63, 7.67, 36.44], [-10.29, 9.59, 36.4], [-1.22, 5.56, 35.82], [-3.8, 4.95, 35.72], [-3.81, 2.1, 35.3], [-1.28, 1.52, 35.17], [-0.02, 7.55, 34.57], [-2.58, 9.31, 34.47], [-1.06, 3.75, 33.99], [-2.51, 6.38, 33.54], [-3.61, 3.82, 33.35], [-10.27, 0.52, 33.23], [-2.38, 1.63, 32.5], [-3.86, 8.27, 32.42], [-4.96, 5.67, 32.24], [-1.26, 8.32, 31.8], [-4.87, 2.73, 31.27], [-2.3, 4.51, 31.18], [-1.02, 0.63, 30.57], [-3.64, 0.05, 30.4], [-3.65, 7.06, 30.14], [-1.03, 6.47, 29.98], [-2.29, 2.59, 29.37], [-4.87, 4.38, 29.28], [-1.26, 8.69, 28.75], [-4.97, 1.46, 28.33], [-3.88, 8.75, 28.13], [-2.4, 5.47, 28.05], [-10.29, 6.59, 27.29], [-3.62, 3.3, 27.17], [-2.53, 0.75, 27.03], [-1.04, 3.39, 26.6], [-2.62, 7.7, 26.08], [-0.07, 9.51, 26.03], [-1.32, 5.57, 25.36], [-3.88, 4.98, 25.15], [-3.86, 2.13, 24.79], [-1.26, 1.64, 24.76], [-0.04, 7.41, 24.1], [-2.48, 9.39, 24.16], [-1.05, 3.86, 23.43], [-2.58, 6.34, 23.17], [-3.63, 3.83, 22.76], [-7.77, 5.54, 38.06], [-5.15, 7.01, 37.56], [-8.84, 3.11, 37.74], [-7.74, 0.6, 37.26], [-6.29, 3.28, 37.04], [-7.79, 7.67, 36.44], [-5.13, 9.59, 36.4], [-6.39, 5.56, 35.82], [-8.96, 4.95, 35.72], [-8.98, 2.1, 35.3], [-6.45, 1.52, 35.17], [-5.18, 7.55, 34.57], [-7.75, 9.31, 34.47], [-6.23, 3.75, 33.99], [-7.67, 6.38, 33.54], [-8.78, 3.82, 33.35], [-5.1, 0.52, 33.23], [-7.55, 1.63, 32.5], [-9.03, 8.27, 32.42], [-10.13, 5.67, 32.24], [-6.43, 8.32, 31.8], [-10.03, 2.73, 31.27], [-7.46, 4.51, 31.18], [-6.19, 0.63, 30.57], [-8.81, 0.05, 30.4], [-8.81, 7.06, 30.14], [-6.19, 6.47, 29.98], [-7.46, 2.59, 29.37], [-10.04, 4.38, 29.28], [-6.43, 8.69, 28.75], [-10.14, 1.45, 28.33], [-9.04, 8.75, 28.12], [-7.54, 5.47, 28.05], [-5.12, 6.58, 27.23], [-8.75, 3.29, 27.24], [-7.7, 0.75, 27.02], [-6.23, 3.37, 26.48], [-7.79, 7.69, 26.03], [-5.2, 9.55, 26.03], [-6.42, 5.59, 25.15], [-9.02, 4.99, 25.32], [-9.03, 2.17, 24.95], [-6.48, 1.5, 24.67], [-5.16, 7.7, 24.32], [-8.0, 9.41, 24.12], [-6.31, 3.61, 23.3], [-7.91, 6.36, 23.14], [-8.82, 3.92, 22.98]], "largest_force_eV_per_A": 0.038}, "notes_on_the_results": {"warnings": ["The joined cell has rearranged, moving an atom of Nb in Nb₅Se₄ by 2.3 Å, and another search could end elsewhere.", "The crystals have begun to react or mix, and the values include that. These atoms have lost at least half of their shortest bonds to their own crystal, and are bonded to the other: 1 Nb of Nb₅Se₄ (from Nb to Nb)."]}, "run_times": ["structure search with the learned potential PET-MAD and D3 (177 atoms): 520 s on 16 vCPUs (AMD EPYC).", "r²SCAN+rVV10 relaxation of a slab in our DFT code, 7 runs (81 to 177 atoms): 104 to 2,674 s each on 16 vCPUs (AMD EPYC, Intel Xeon).", "r²SCAN+rVV10 single point of a slab in our DFT code, 3 runs (177 atoms): 230 to 307 s each on 60 vCPUs (AMD EPYC, Intel Xeon).", "r²SCAN+rVV10 single point of a slab in our DFT code, 4 runs (81 to 96 atoms): 70 to 151 s each on 16 vCPUs (AMD EPYC, Intel Xeon)."]}